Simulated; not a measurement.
{"formula": "K2NiO2", "space_group": "I4/mmm", "property": "phonon spectrum", "method": {"name": "harmonic phonons by finite displacements in r²SCAN+U", "program": "The DFT code for the forces and phonopy 4.13 for the interpolation, with our own scripts for the force constants and sums", "known_error": "In our tests of r²SCAN on magnetic insulators, mostly with a U, the highest optical frequency at Γ, without any longitudinal shift, was typically 1% from the measured one and at worst 35% (17 crystals), and the entropy, which lacks the spins' part, up to 22% too low (4)."}, "notes": ["The force constants are from frozen waves at 8 distinct wavevectors, on a superlattice that is at least 11 Å across.", "Its magnetic state has less symmetry than its space group, as has any distortion that comes with it, which can split modes, and where it makes two kinds of one named point, the softer is listed.", "The LO–TO splitting is from Born charges and ε∞ found by perturbation theory with PBEsol+U, on the crystal as relaxed in PBEsol+U, with a U of 6.2 eV on Ni, so the longitudinal modes and the highest frequency are less sure than the rest.", "The optical frequencies at Γ are without the shift of the longitudinal modes.", "The sums over the modes are given whether or not the crystal survives to each temperature, and leave out anharmonicity, thermal expansion and the spins' part.", "An instability between the calculated wavevectors could be missed, as could a weak one to a uniform strain.", "The Debye temperature is that of a Debye spectrum with the same mean frequency, and can lie far from the usual one, which rests on the sound waves.", "The dispersion's lines are in the reciprocal axes of the conventional cell, and run from Γ up to the wave that doubles the primitive cell. A point with * is interpolated, which is least sure for the lowest branches, and can make a real mode imaginary. At ζ = 0 the longitudinal modes have their shift for that direction. The moments make some equivalent directions unlike. Each line is only one of those, and its indices don't say which.", "Wavevectors q are in the reciprocal axes of the conventional cell.", "The remaining notes are on the crystal's structure and ground state.", "In our tests on oxides, the gap in r²SCAN with a U missed measured ones by 0.5 eV on average, and was about as often too wide as too narrow.", "r²SCAN+U can choose the wrong magnetic order, or give one to a crystal that really has none."], "caution": "The crystal's structure or ground state is in some doubt; see the notes after the results.", "structure": {"cell": {"a": 3.913, "c": 12.846}, "sites": [["K", "4e", 0, 0, 0.3431], ["Ni", "2a", 0, 0, 0], ["O", "4e", 0, 0, 0.1321]], "relaxed_in": "r²SCAN+U (U = 2.4 eV on Ni)", "starting_structure": "a measured one from the Crystallography Open Database"}, "values": {"has_imaginary_modes": false, "highest_frequency_cm-1": 891, "optical_frequencies_at_gamma_cm-1": [87, 87, 143, 143, 154, 156, 178, 178, 235, 235, 738, 832], "highest_longitudinal_frequency_at_gamma_cm-1": 891, "frequencies_at_zone_boundary_cm-1": {"q = (0, 0, 1)": [52, 52, 54, 54, 122, 150, 151, 151, 155, 175, 175, 237, 237, 748, 890], "q = (1/2, 1/2, 0)": [68, 84, 93, 114, 132, 139, 152, 157, 170, 188, 193, 240, 248, 707, 828], "q = (1/2, 0, 1/2)": [75, 104, 114, 114, 116, 117, 134, 160, 170, 174, 233, 237, 272, 719, 833]}, "dispersion_cm-1": {"(ζ, 0, 0)": {"ζ = 0": [0, 0, 0, 87, 87, 143, 154, 156, 166, 178, 178, 235, 300, 738, 832], "ζ = 1/4*": [41, 59, 80, 103, 121, 135, 136, 159, 172, 175, 200, 235, 291, 729, 828], "ζ = 1/2*": [85, 95, 104, 115, 117, 119, 137, 160, 168, 179, 230, 237, 272, 719, 832], "ζ = 3/4*": [76, 83, 85, 93, 125, 138, 140, 141, 163, 169, 217, 238, 254, 728, 862], "ζ = 1": [52, 52, 54, 54, 122, 150, 151, 151, 155, 175, 175, 237, 237, 748, 890]}, "(ζ, ζ, 0)": {"ζ = 0": [0, 0, 0, 87, 87, 143, 154, 156, 166, 178, 178, 235, 300, 738, 832], "ζ = 1/8*": [27, 30, 66, 102, 105, 142, 145, 153, 169, 180, 186, 235, 293, 733, 830], "ζ = 1/4*": [53, 54, 105, 115, 129, 134, 148, 159, 165, 185, 194, 237, 275, 722, 828], "ζ = 3/8*": [65, 75, 99, 116, 140, 149, 150, 151, 164, 190, 191, 239, 256, 711, 827], "ζ = 1/2": [68, 84, 93, 114, 132, 139, 152, 157, 170, 188, 193, 240, 248, 707, 828]}, "(0, 0, ζ)": {"ζ = 0": [0, 0, 0, 87, 87, 143, 143, 154, 178, 178, 206, 235, 235, 738, 891], "ζ = 1/4*": [13, 13, 38, 84, 84, 145, 145, 153, 178, 178, 201, 235, 235, 740, 891], "ζ = 1/2*": [27, 27, 73, 76, 76, 147, 147, 151, 177, 177, 188, 236, 236, 743, 890], "ζ = 3/4*": [40, 40, 66, 66, 105, 149, 150, 150, 170, 176, 176, 236, 237, 747, 890], "ζ = 1": [52, 52, 54, 54, 122, 150, 151, 151, 155, 175, 175, 237, 237, 748, 890]}}, "density_of_states": {"bin_width_cm-1": 50, "percent_of_modes": [2, 16, 28, 23, 12, 6, 0, 0, 0, 0, 0, 0, 0, 0, 7, 0, 5, 1]}, "mean_frequency_cm-1": 234, "mean_frequency_by_element_cm-1": {"K": 132, "Ni": 203, "O": 353}, "debye_temperature_of_the_mean_frequency_K": 450, "widest_gap_cm-1": 407, "branch_groups": [{"branches": 13, "range_cm-1": [0, 300], "kinetic_energy_percent": {"K": 46, "O": 33, "Ni": 20}}, {"branches": 1, "range_cm-1": [707, 748], "kinetic_energy_percent": {"O": 100}}, {"branches": 1, "range_cm-1": [826, 891], "kinetic_energy_percent": {"O": 66, "Ni": 34}}], "zero_point_energy_meV_per_atom": 43.6, "vibrational_free_energy_meV_per_atom": {"50 K": 43, "100 K": 39, "200 K": 22, "298 K": -6, "600 K": -132, "1000 K": -356}, "vibrational_entropy_J_per_K_mol_atoms": {"50 K": 3.2, "100 K": 10.8, "200 K": 23.0, "298 K": 31.3, "600 K": 47.3, "1000 K": 59.7}, "isochoric_heat_capacity_J_per_K_mol_atoms": {"50 K": 7.0, "100 K": 14.8, "200 K": 19.8, "298 K": 21.7, "600 K": 23.9, "1000 K": 24.5}, "isochoric_specific_heat_at_298_K_J_per_g_K": 0.643, "mean_on_site_force_constant_N_per_m": {"K": 43, "Ni": 331, "O": 183}, "rms_displacement_along_one_axis_at_298_K_Å": {"K": 0.13, "Ni": 0.12, "O": 0.134}, "rms_displacement_along_one_axis_at_0_K_Å": {"K": 0.061, "Ni": 0.051, "O": 0.071}, "rms_displacement_by_axis_at_298_K_Å": {"K": {"c": 0.13, "perpendicular to c": 0.13}, "Ni": {"c": 0.112, "perpendicular to c": 0.124}, "O": {"c": 0.115, "perpendicular to c": 0.143}}}, "ground_state": {"method": "r²SCAN+U", "program": "dft", "energy_above_hull_meV_per_atom": 0, "magnetic_order": "antiferromagnetic"}, "notes_on_the_results": {"notes": ["The zone's boundary is listed only where a wave doubles the cell. The softest mode there has 45% of its kinetic energy on Ni, 36% on K and 19% on O, and moves the atoms mostly perpendicular to c. Ni moves furthest.", "The forces are those of its calculated antiferromagnetic order at 0 K.", "The remaining notes are on the crystal's structure and ground state.", "The lowest calculated mixture of competing phases rests on the fitted energy of Ni, with which that metal's compounds are usually off by 0.1 eV for each of its atoms, and seldom by over 0.3. Alloys and other metal-rich compounds of Ni are left out in r²SCAN+U, and one of them might lower the mixture."]}, "run_times": {"this_property": ["r²SCAN+U single point (10 atoms, 128 k-points, spin-polarised): 28 s on 4 vCPUs (AMD EPYC).", "r²SCAN+U single point, 35 runs (spin-polarised): from 10 s (10 atoms, 128 k-points) to 57 s (20 atoms, 64 k-points) on 16 vCPUs (AMD EPYC), summing to 17 min.", "PBEsol+U single point, 2 runs (10 atoms, spin-polarised): 5 s (48 k-points) and 15 s (200 k-points) on 4 vCPUs (Intel Xeon).", "PBEsol+U relaxation (10 atoms, 48 k-points, spin-polarised, 5 steps): 8 s on 4 vCPUs (Intel Xeon 6975P-C).", "PBEsol+U single point with band energies, 2 runs (10 atoms, 200 k-points, spin-polarised): 18 s (bands at 12 k-points) and 21 s (bands at 63 k-points) on 4 vCPUs (Intel Xeon).", "PBEsol+U DFPT permittivity and Born charges with their ground state (10 atoms, 96 k-points, 384-point k-mesh for the field's response in a reduced basis, 640-point k-mesh for the sum of the electric susceptibility, spin-polarised): 2.5 min on 16 vCPUs (AMD EPYC).", "phonopy, phonon spectrum and thermal properties from given force constants (5 atoms): 3 s on 4 vCPUs (AMD EPYC).", "phonopy, phonon density of states from given force constants (5 atoms): 3 s on 4 vCPUs (AMD EPYC).", "phonopy, phonon dispersion from given force constants (5 atoms): 3 s on 4 vCPUs (AMD EPYC).", "Together these used 5.2 vCPU-hours."]}}